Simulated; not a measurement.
{"formula": "Bi2CuAlS5", "space_group": "Cmc2_1", "property": "orbital make-up of the electronic states", "method": {"name": "r²SCAN, with Löwdin's projections of the states", "program": "our DFT code", "known_error": "In our tests on 61 crystals, our DFT code and VASP agreed within 0.05 eV on a centre and 1 point on a share nine times in ten, but another choice of orbitals often changes a share by 10 to 60% of itself, and typically moves a centre by 0.1 eV, or by 0.3 for an early metal's d and 0.7 for a metal's p."}, "notes": ["Our DFT code projects the states on free atoms' orbitals, made orthogonal by Löwdin's method, and our own script averages over energy, so counts and shares are approximate.", "A shell's centre is the mean energy of the middle 80% of its filled states, over all its element's atoms, and its marks are the means around their 10% and 90% points. Its count includes its share of the bonds, so a formally empty shell has one too.", "The shares of the highest filled and the lowest empty state are means over any states that are degenerate with them. Those within 0.3 eV can differ, since a flatter band nearby can outweigh that state.", "The rest of the states lies in shells that aren't named, such as most elements' outer s, or in no orbital, as between the atoms. Most metals' empty p shells aren't projected on, so their neighbours' counts and shares take in part of that weight.", "These states are calculated without spin–orbit coupling, which would split Bi 6p, and could mix or swap the make-up of the band edges.", "The remaining notes are on the crystal's structure and ground state.", "The ground state's two gaps alone don't show whether spin–orbit coupling has inverted the bands.", "r²SCAN puts Cu's and Ag's filled d levels too high, so such a compound's gap is typically 0.6 to 1.1 eV too narrow, and can close.", "With spin–orbit coupling a gap in r²SCAN is usually too narrow, unless the bands are inverted, so it needn't be nearer the real one than the gap without."], "structure": {"cell": {"a": 3.793, "b": 17.783, "c": 11.771}, "sites": [["Bi", "4a", 0, 0.0989, 0], ["Bi", "4a", 0, 0.1507, 0.4251], ["Cu", "4a", 0, 0.4573, 0.1949], ["Al", "4a", 0, 0.2073, 0.7383], ["S", "4a", 0, 0.0747, 0.7778], ["S", "4a", 0, 0.2906, 0.1085], ["S", "4a", 0, 0.2928, 0.3853], ["S", "4a", 0, 0.344, 0.7633], ["S", "4a", 0, 0.4955, 0.0178]], "relaxed_in": "r²SCAN", "starting_structure": "a calculated one from the Alexandria database"}, "values": {"filled_shells": {"Bi 6s": {"electrons_per_atom": 1.9, "centre_eV": -11.13, "lower_mark_eV": -14.9, "upper_mark_eV": -5.0}, "Bi 6p": {"electrons_per_atom": 2.2, "centre_eV": null, "lower_mark_eV": null, "upper_mark_eV": -2.0}, "Cu 3d": {"electrons_per_atom": 9.7, "centre_eV": -1.97, "lower_mark_eV": -3.9, "upper_mark_eV": -1.0}, "Al 3p": {"electrons_per_atom": 1.7, "centre_eV": null, "lower_mark_eV": null, "upper_mark_eV": -2.8}, "S 3p": {"electrons_per_atom": 4.7, "centre_eV": -3.59, "lower_mark_eV": -6.1, "upper_mark_eV": -1.4}}, "shares_within_0.3_eV_of_the_valence_band_top_percent": {"Cu 3d": 49, "S 3p": 44, "Bi 6p": 4, "the rest": 3}, "shares_within_0.3_eV_of_the_conduction_band_bottom_percent": {"Bi 6p": 54, "S 3p": 24, "Al 3p": 2, "Cu 3d": 1, "Bi 6s": 1, "the rest": 17}, "shares_of_the_highest_filled_state_percent": {"Cu 3d": 48, "S 3p": 48, "Bi 6p": 2, "the rest": 2}, "shares_of_the_lowest_empty_state_percent": {"Bi 6p": 58, "S 3p": 22, "Al 3p": 2, "Cu 3d": 1, "Bi 6s": 1, "the rest": 15}}, "ground_state": {"method": "r²SCAN", "program": "our DFT code", "energy_above_hull_meV_per_atom": 100, "magnetic_order": "none"}, "notes_on_the_results": {"notes": ["Part of Bi 6p lies far down, among the s bands, which pull its lower mark down to −12.4 eV, and can pull its centre too, which comes out at −5.05 eV, so neither is given as a value.", "Part of Al 3p lies far down, among the s bands, which pull its lower mark down to −14.5 eV, and can pull its centre too, which comes out at −7.94 eV, so neither is given as a value.", "Energies are from the valence-band top, and states are counted down to −12 eV, or −17 for Bi 6s, Bi 6p, Al 3p and S 3p. A shell may have gaps between its marks, so its centre is a mean and needn't be a level. Weight in a distant band can pull a mark far out, and the centre too."]}, "run_times": {"this_property": ["Our DFT code, r²SCAN single point with density of states (18 atoms, 192 k-points, 1,125-point k-mesh for the density of states): 1.8 min on 16 vCPUs (AMD EPYC)."]}}